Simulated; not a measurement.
{"material": "P2₁/m TaS₃(10-1) on Pm-3m Ni₃Si(110)", "family": "joints between two conductors", "design": {"substrate": "Ni3Si", "film": "TaS3", "fit": 1}, "method": "One abrupt interface between two stoichiometric slabs in vacuum, at 0 K, with the film strained to the substrate. Indices are on the axes of each space group's standard setting. Each crystal was relaxed beforehand in r²SCAN+rVV10 in VASP. The learned potential PET-MAD ranked its faces and endings, and with D3 chose the arrangement, and but for magnetic metals and some other magnets set the film's thinning and inner displacements and each slab's far face, which DFT holds as they are. r²SCAN+rVV10 in our DFT code (PAW, 480 eV, dipole correction) relaxed up to 6 Å on each side of the interface, and the same atoms of each slab alone, for up to three pairs of endings. The values are those of the pair with the highest work of separation less the cost of its two cuts, which is the potential's less what the bare slabs gain in DFT.", "check_against_measurements": {"summary": "The works were compared with published values for 30 pairs. The 6 pairs of solid elements, whose values rest on estimated surface energies, were 0.27 J/m² off (root mean square), but the 24 of a metal on a carbide, nitride or boride, mostly measured as liquid drops and then raised by 28% (the median by which the solid metals' calculated surface energies exceed their liquids' measured surface tensions), were 1.3 J/m² too high on average, and their differences hardly beat predicting none (1.15 against 1.26 J/m²). The work functions of 41 faces, nearly all of elements, were 0.31 eV off, and 0.11 eV too low on average. Works between other compounds, and the distance, are unchecked. About a fifth of the library was added after this comparison: most of its magnets, ordered alloys and semimetals, every crystal of over 24 atoms, and those with Pr, Nd or a noble gas.", "properties": {"work of separation": {"bar": "missed, with an error in a change of 1.18 J/m², against a bar of 0.45 and 1.44 for predicting no change", "least_change_taken_as_resolved": "1.45 J/m²"}, "contact potential": {"bar": "missed, with an error in a change of 0.41 eV, against a bar of 0.30 and 0.82 for predicting no change", "least_change_taken_as_resolved": "0.45 eV"}}}, "warnings": ["Nothing tests whether the two crystals would react, or whether this interface could be grown. Other faces, endings or oxygen contents can give very different values."], "substrate": {"formula": "Ni3Si", "space_group": "Pm-3m", "lattice_lengths_A": [3.458, 3.458, 3.458], "face": "(110)", "cells_in_the_ending": 1, "outer_planes_before_relaxing": "Ni₂, NiSi at 1.2 Å, Ni₂ at 2.4 Å", "bare_work_function_eV": 4.46}, "film": {"formula": "TaS3", "space_group": "P2_1/m", "lattice_lengths_A": [9.538, 3.348, 14.719], "face": "(10-1)", "cells_in_the_ending": 1, "outer_planes_before_relaxing": "S, S₃ at 0.7 Å, S at 1.0 Å, S at 1.4 Å", "note": "The lattice lengths are the unstrained crystal's, and the bare levels the strained film's.", "bare_work_function_eV": 4.87}, "fit": "1 cell of TaS₃(10-1) on 3 of Ni₃Si(110), with [010] along [001], in 50.7 Å² and 108 atoms; the film is strained by +3.3% and −1.8% in the plane and −0.6% along its normal", "values": {"work_of_separation_J_per_m2": 2.12, "shortest_distance_across_A": 2.11, "contact_potential_eV": 0.41}, "standard_errors": {}, "definitions": {"work_of_separation_J_per_m2": "The energy to part the interface into two relaxed slabs, with the film still strained.", "shortest_distance_across_A": "The shortest distance between an atom of the substrate and one of the film.", "contact_potential_eV": "The film's work function less the substrate's, on the bare faces that join."}, "search": ["the learned potential PET-MAD, with D3's dispersion, relaxed 32 placings of 3 pairs of endings, and has a work of separation of 2.20 J/m² for this one", "Ni₃Si ends, before relaxing and in one cell of its face, in Ni₂, NiSi at 1.2 Å, Ni₂ at 2.4 Å", "TaS₃ ends, before relaxing and in one cell of its face, in S, S₃ at 0.7 Å, S at 1.0 Å, S at 1.4 Å"], "other_endings": ["in the same DFT with Ni₃Si ending in Ni, NiSi at 1.2 Å, Ni₂ at 2.4 Å, which ranks 0.58 J/m² behind: contact potential +0.90 eV and work of separation 1.80 J/m² (its joined cell's furthest atom, of S, moved 0.73 Å)", "in the same DFT with Ni₃Si ending in NiSi, Ni₂ at 1.2 Å, NiSi at 2.4 Å, which ranks 0.91 J/m² behind: contact potential +0.19 eV and work of separation 1.22 J/m² (its joined cell's furthest atom, of S, moved 0.87 Å)"], "bonding": "shortest distance across 2.11 Å (S–Ni, the film's atom first); contacts within 1.17 times their covalent radii and 0.7 Å of both atoms' shortest: S–Ni 25.6 per nm² at 2.11–2.61 Å", "structure": {"cell_A": [[3.458, 0.0, 0.0], [0.0, 14.671, 0.0], [0.0, 0.0, 43.2]], "symbols": "Ni Si Ni Ni Ni Si Ni Ni Ni Si Ni Ni Ni Si Ni Ni Ni Si Ni Ni Ni Si Ni Ni Ni Si Ni Ni Ni Si Ni Ni Ni Si Ni Ni Ni Si Ni Ni Ni Si Ni Ni Ni Si Ni Ni Ni Si Ni Ni Ni Si Ni Ni Ni Si Ni Ni S S S S S S Ta Ta Ta S S S S S S Ta Ta Ta S S S S S S S S S S S S Ta Ta Ta S S S S S S Ta Ta Ta S S S S S S", "substrate_atoms": 60, "positions_from_the_learned_potential_A": [[3.46, 0.0, 7.52], [0.0, 2.45, 7.62], [1.73, 3.66, 8.63], [1.73, 1.23, 8.63], [3.46, 2.45, 9.93], [0.0, 0.0, 9.88], [1.73, 1.22, 11.11], [1.73, 3.67, 11.11], [0.0, 0.0, 12.33], [0.0, 2.45, 12.33], [1.73, 3.67, 13.53], [1.73, 1.22, 13.53], [3.46, 2.44, 14.73], [0.0, 14.66, 14.75], [1.73, 1.22, 15.95], [1.73, 3.67, 15.92], [0.0, 0.03, 17.16], [0.0, 2.5, 17.14], [1.72, 3.71, 18.27], [1.74, 1.36, 18.35], [3.46, 4.89, 7.52], [0.0, 7.34, 7.62], [1.73, 8.55, 8.63], [1.73, 6.12, 8.63], [3.46, 7.34, 9.93], [0.0, 4.89, 9.88], [1.73, 6.11, 11.11], [1.73, 8.56, 11.11], [0.0, 4.89, 12.33], [0.0, 7.34, 12.33], [1.73, 8.57, 13.57], [1.73, 6.12, 13.55], [3.46, 7.35, 14.78], [0.0, 4.91, 14.74], [1.73, 6.13, 15.99], [1.73, 8.53, 16.06], [3.46, 4.93, 17.11], [3.46, 7.35, 17.23], [1.73, 8.6, 18.57], [1.73, 6.17, 18.46], [3.46, 9.78, 7.52], [0.0, 12.23, 7.62], [1.73, 13.44, 8.63], [1.73, 11.01, 8.63], [3.46, 12.23, 9.93], [0.0, 9.78, 9.88], [1.73, 11.0, 11.11], [1.73, 13.45, 11.11], [0.0, 9.78, 12.33], [0.0, 12.23, 12.33], [1.73, 13.45, 13.56], [1.73, 11.01, 13.54], [3.46, 12.22, 14.77], [0.0, 9.77, 14.77], [1.73, 10.98, 15.96], [1.73, 13.41, 16.01], [3.46, 9.76, 17.17], [0.0, 12.16, 17.21], [1.72, 13.43, 18.47], [1.73, 11.03, 18.35], [1.72, 3.34, 35.68], [3.45, 12.68, 34.93], [3.45, 10.0, 34.93], [3.45, 0.77, 34.83], [3.45, 7.88, 34.68], [1.72, 4.91, 34.32], [3.45, 3.13, 33.84], [1.72, 13.97, 33.7], [1.72, 9.1, 33.31], [1.72, 11.54, 32.53], [1.72, 1.87, 32.54], [1.72, 6.81, 32.18], [3.45, 13.96, 31.84], [3.45, 4.25, 31.5], [3.45, 9.22, 31.49], [3.45, 11.66, 30.71], [3.45, 6.8, 30.32], [1.72, 2.99, 30.2], [3.45, 1.2, 29.73], [1.72, 12.86, 29.34], [1.72, 5.33, 29.17], [1.73, 10.74, 29.1], [1.72, 8.08, 29.08], [3.45, 2.77, 28.37], [1.72, 0.13, 26.75], [3.45, 9.48, 26.05], [3.45, 6.84, 26.02], [3.46, 12.24, 25.95], [3.46, 4.7, 25.78], [1.73, 1.7, 25.39], [3.45, 14.58, 24.92], [1.73, 10.77, 24.8], [1.72, 5.91, 24.41], [1.72, 8.37, 23.5], [1.72, 13.29, 23.68], [1.72, 3.58, 23.34], [3.45, 10.74, 22.94], [3.45, 0.93, 22.59], [3.46, 6.02, 22.57], [3.45, 8.57, 21.61], [3.46, 3.51, 21.53], [1.72, 14.24, 21.26], [3.45, 12.51, 21.15], [1.72, 10.02, 20.3], [1.73, 2.0, 20.42], [1.72, 7.35, 20.3], [1.73, 4.68, 20.16], [3.45, 14.46, 19.37]], "relaxed_positions_A": [[3.46, 0.0, 7.52], [0.0, 2.45, 7.62], [1.73, 3.66, 8.63], [1.73, 1.23, 8.63], [3.46, 2.45, 9.93], [0.0, 0.0, 9.88], [1.73, 1.22, 11.11], [1.73, 3.67, 11.11], [0.0, 0.0, 12.33], [0.0, 2.45, 12.33], [1.73, 3.68, 13.56], [1.73, 1.23, 13.53], [3.46, 2.46, 14.75], [-0.0, 14.67, 14.77], [1.73, 1.22, 15.94], [1.73, 3.67, 16.0], [-0.0, 0.02, 17.16], [0.0, 2.49, 17.16], [1.73, 3.66, 18.41], [1.73, 1.31, 18.34], [3.46, 4.89, 7.52], [0.0, 7.34, 7.62], [1.73, 8.55, 8.63], [1.73, 6.12, 8.63], [3.46, 7.34, 9.93], [0.0, 4.89, 9.88], [1.73, 6.11, 11.11], [1.73, 8.56, 11.11], [0.0, 4.89, 12.33], [0.0, 7.34, 12.33], [1.73, 8.57, 13.57], [1.73, 6.12, 13.55], [3.46, 7.34, 14.78], [-0.0, 4.9, 14.78], [1.73, 6.11, 15.99], [1.73, 8.52, 16.05], [3.46, 4.93, 17.19], [3.46, 7.34, 17.22], [1.73, 8.63, 18.58], [1.73, 6.23, 18.47], [3.46, 9.78, 7.52], [0.0, 12.23, 7.62], [1.73, 13.44, 8.63], [1.73, 11.01, 8.63], [3.46, 12.23, 9.93], [0.0, 9.78, 9.88], [1.73, 11.0, 11.11], [1.73, 13.45, 11.11], [0.0, 9.78, 12.33], [0.0, 12.23, 12.33], [1.73, 13.46, 13.57], [1.73, 11.01, 13.54], [3.46, 12.22, 14.77], [-0.0, 9.77, 14.77], [1.73, 10.97, 15.97], [1.73, 13.41, 16.02], [3.46, 9.75, 17.17], [-0.0, 12.16, 17.18], [1.73, 13.49, 18.45], [1.73, 11.04, 18.36], [1.73, 3.34, 35.75], [3.45, 12.68, 35.0], [3.45, 10.01, 35.0], [3.46, 0.78, 34.9], [3.45, 7.88, 34.75], [1.73, 4.91, 34.39], [3.45, 3.13, 33.91], [1.73, 13.98, 33.77], [1.73, 9.1, 33.38], [1.72, 11.55, 32.6], [1.73, 1.87, 32.61], [1.72, 6.82, 32.25], [3.45, 13.96, 31.91], [3.46, 4.25, 31.57], [3.45, 9.23, 31.56], [3.45, 11.66, 30.78], [3.45, 6.8, 30.39], [1.73, 2.99, 30.27], [3.45, 1.21, 29.8], [1.72, 12.87, 29.41], [1.72, 5.33, 29.24], [1.73, 10.75, 29.17], [1.73, 8.09, 29.15], [3.45, 2.77, 28.44], [1.73, 0.13, 26.82], [3.46, 9.48, 26.12], [3.45, 6.84, 26.09], [3.46, 12.24, 26.02], [3.46, 4.71, 25.85], [1.73, 1.7, 25.46], [3.46, 14.58, 25.0], [1.73, 10.77, 24.87], [1.73, 5.92, 24.48], [1.73, 8.38, 23.61], [1.73, 13.3, 23.74], [1.73, 3.59, 23.35], [3.46, 10.76, 23.02], [3.46, 0.96, 22.66], [3.46, 6.06, 22.66], [3.46, 8.58, 21.74], [3.46, 3.49, 21.53], [1.73, 14.27, 21.37], [3.46, 12.54, 21.13], [1.73, 10.0, 20.32], [1.73, 1.98, 20.41], [1.73, 7.43, 20.32], [1.73, 4.76, 20.27], [3.45, 14.38, 19.44]], "largest_force_eV_per_A": 0.071}, "run_times": ["structure search with the learned potential PET-MAD and D3 (108 atoms): 223 s on 16 vCPUs (AMD EPYC).", "r²SCAN+rVV10 relaxation of a slab in our DFT code, 7 runs (48 to 108 atoms): 48 to 763 s each on 16 vCPUs (AMD EPYC, Intel Xeon).", "r²SCAN+rVV10 single point of a slab in our DFT code, 7 runs (48 to 108 atoms): 48 to 254 s each on 16 vCPUs (AMD EPYC, Intel Xeon)."]}